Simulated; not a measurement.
{"material": "amorphous As₂₆Si₂₃Te₅₁", "family": "infrared chalcogenide glasses", "design": {"base": "Te", "second": "Si", "second_percent": 23, "third": "As", "third_percent": 26, "fourth": null, "fourth_percent": 0}, "nominal_atomic_percent": {"As": 26.0, "Si": 23.0, "Te": 51.0}, "method": "One cell of this glass, which learned potentials quenched from the melt and DFT then relaxed. One cell's values scatter about the glass's. The melts were cooled under a load, which was chosen to bring six trial glasses near their measured densities. So fast a quench leaves more disorder than a real glass has, and the composition may really crystallise or unmix. VASP then calculated the cells in r²SCAN+rVV10 at one k-point, without spin. A cell counts as relaxed if no force is over 0.15 eV/Å. A learned potential proposes how the ions follow a strain or a field, and directions in which it slides are pinned. That can leave one cell's modulus a fifth too high. The moduli are Voigt's averages, an upper bound. Neighbours are counted within 0.4 Å of the sum of their covalent radii but not across four-membered rings, and their means are over the atoms. The mean bond length averages each kind of bond's median. The formation energy is from the elements' crystals and molecules, whose runs had their own cutoff and k-meshes, with no correction. The electrons' responses are plain r²SCAN's. The spectrum is of independent electrons on a finer mesh, with the empty bands raised by HSE06's shift. Tauc's line is fitted where α is 100,000 to 400,000 per cm. The index is at 1550 nm, from that spectrum alone. The index leaves out the defects' absorption, below the Tauc gap or under 0.25 eV in r²SCAN. A nearly gapless cell's index can be a fifth from the others'.", "check_against_measurements": {"summary": "Against measurements on chalcogenide films and glasses, this method's mean error, and its root-mean-square error in a change, were: density 3% low and 4% (32 cases, and 1 with no value); Young's modulus 14% low and 20% (32 cases); index 7% high and 11% (18 cases); dielectric constant κ 4% high and 24% (8 cases, and 2 with no value); Tauc gap 22% low and 29% (27 cases). Over amorphous materials of all sorts, they were 1% high and 2% for 50 bond lengths, and 1% high and 13% for 53 coordination numbers. Between like materials the Tauc gap did no better than predicting no change. There were too few cases to judge dielectric constant κ. No formation energy or thermal conductivity was compared.", "properties": {"density": {"bar": "met", "least_change_taken_as_resolved": "10%"}, "Young's modulus": {"bar": "missed, with an error in a change of 20%, against a bar of 13% and 44% for predicting no change", "least_change_taken_as_resolved": "22%"}, "refractive index": {"bar": "missed, with an error in a change of 11%, against a bar of 3.5% and 22% for predicting no change", "least_change_taken_as_resolved": "13%"}, "mean bond length": {"bar": "missed, with an error in a change of 2.7% among films, against a bar of 2% and 22% for predicting no change", "least_change_taken_as_resolved": "4%"}, "mean coordination number": {"bar": "missed, with an error in a change of 13% (15% among films), against a bar of 10% and 69% for predicting no change", "least_change_taken_as_resolved": "17%"}}, "failed": {"Tauc gap, between like materials": "an error in a change of 29%, against a bar of 9% and 24% for predicting no change"}}, "atoms_in_the_cell": {"As": 26, "Si": 23, "Te": 51}, "density_g_per_cm3": 4.634, "youngs_modulus_gpa": 20.138, "mean_coordination": 2.76, "mean_bond_length_angstrom": 2.55, "formation_energy_ev_per_atom": 0.053, "static_dielectric_constant": 15.887, "refractive_index": 3.536, "tauc_gap_ev": 0.942, "bulk_modulus_gpa": 14.73, "shear_modulus_gpa": 7.915, "electronic_dielectric_constant": 11.182, "hse06_gap_between_levels_at_gamma_ev": 1.035, "failures": [], "structure_from_the_learned_potential": {"cubic_cell_side_angstrom": 14.761, "positions_angstrom": {"As": [[9.681, 0.835, 12.422], [11.058, 2.191, 8.553], [9.077, 12.698, 11.094], [3.031, 11.017, 5.597], [11.224, 1.093, 2.632], [7.629, 11.138, 9.895], [14.741, 1.158, 0.606], [8.284, 3.287, 3.442], [10.747, 6.252, 13.419], [8.838, 4.414, 11.182], [3.589, 10.997, 14.556], [5.477, 9.536, 2.689], [0.176, 4.935, 9.248], [14.726, 3.886, 12.557], [13.136, 7.77, 7.232], [0.179, 7.467, 8.885], [13.394, 9.891, 0.171], [9.365, 14.518, 3.565], [2.204, 1.644, 6.079], [12.214, 6.239, 11.336], [14.668, 2.531, 6.395], [0.298, 0.864, 3.059], [12.629, 4.273, 1.093], [1.077, 1.742, 11.991], [5.548, 12.489, 9.624], [10.867, 4.578, 7.822]], "Si": [[3.567, 2.97, 0.29], [7.24, 3.958, 5.478], [4.619, 10.247, 11.712], [12.513, 6.571, 0.302], [3.251, 10.212, 3.342], [8.523, 4.784, 7.304], [5.736, 10.898, 0.761], [10.216, 14.294, 5.807], [10.162, 2.512, 10.752], [3.052, 2.878, 11.25], [1.481, 9.194, 5.675], [11.126, 3.941, 13.996], [10.221, 12.499, 2.653], [2.045, 0.866, 8.321], [10.36, 5.695, 9.888], [6.887, 9.807, 11.757], [14.665, 3.501, 0.126], [12.96, 14.541, 3.571], [9.016, 7.54, 9.416], [6.331, 4.438, 2.665], [0.783, 4.686, 6.916], [12.232, 8.639, 11.158], [6.619, 11.083, 4.076]], "Te": [[9.95, 5.271, 3.48], [12.665, 12.045, 3.092], [14.412, 9.701, 10.401], [3.289, 8.749, 13.187], [11.416, 9.97, 13.148], [11.806, 8.032, 2.199], [1.476, 12.992, 10.931], [12.678, 14.752, 6.066], [7.681, 9.925, 14.215], [1.475, 13.197, 8.143], [9.095, 10.534, 3.748], [10.501, 9.545, 9.533], [0.129, 11.998, 14.009], [6.286, 10.39, 6.466], [5.885, 5.963, 4.619], [2.078, 12.1, 2.091], [1.941, 4.866, 0.73], [10.894, 13.231, 9.219], [7.464, 0.033, 11.26], [7.186, 3.779, 9.216], [1.828, 8.124, 3.421], [13.563, 12.425, 11.585], [4.053, 10.31, 9.296], [8.972, 2.617, 14.296], [14.572, 7.641, 14.085], [14.09, 3.173, 3.922], [9.991, 11.986, 6.853], [4.932, 3.318, 12.915], [7.11, 7.4, 11.091], [1.199, 12.708, 4.771], [4.135, 1.223, 9.684], [6.593, 5.634, 0.529], [11.763, 14.65, 0.34], [14.064, 6.116, 5.417], [6.105, 13.122, 7.121], [5.779, 2.048, 6.053], [8.943, 7.027, 1.559], [2.376, 7.666, 7.494], [9.748, 12.784, 0.192], [6.047, 13.385, 1.093], [4.808, 2.414, 2.418], [4.538, 12.612, 12.659], [3.221, 4.034, 6.433], [2.458, 0.731, 14.645], [8.317, 7.316, 7.017], [8.945, 1.265, 7.203], [13.946, 10.048, 6.211], [2.547, 5.216, 10.405], [5.721, 13.423, 3.872], [12.389, 2.526, 12.228], [0.01, 1.87, 9.471]]}}, "structure_relaxed_by_dft": {"cubic_cell_side_angstrom": 14.83, "positions_angstrom": {"As": [[9.768, 0.778, 12.544], [11.078, 2.127, 8.715], [9.194, 12.715, 11.188], [3.112, 11.24, 5.53], [11.205, 1.086, 2.614], [7.767, 11.215, 9.859], [14.714, 1.267, 0.695], [8.392, 3.303, 3.465], [10.777, 6.274, 13.512], [8.863, 4.428, 11.307], [3.5, 10.716, 14.524], [5.532, 9.505, 2.589], [0.233, 5.013, 9.359], [14.741, 3.899, 12.583], [13.354, 7.849, 7.346], [0.288, 7.571, 9.027], [13.372, 9.97, 0.204], [9.353, 14.599, 3.591], [2.339, 1.799, 6.047], [12.316, 6.22, 11.447], [14.821, 2.587, 6.407], [0.205, 1.005, 3.162], [12.722, 4.334, 1.14], [1.035, 1.729, 11.989], [5.759, 12.693, 9.592], [10.971, 4.504, 7.956]], "Si": [[3.532, 3.007, 0.319], [7.352, 3.955, 5.506], [4.639, 10.26, 11.578], [12.554, 6.611, 0.341], [3.339, 10.234, 3.339], [8.65, 4.745, 7.356], [5.685, 10.798, 0.597], [10.161, 14.437, 5.883], [10.165, 2.5, 10.892], [3.028, 2.845, 11.315], [1.679, 9.323, 5.802], [11.182, 3.952, 14.145], [10.256, 12.542, 2.789], [2.077, 0.936, 8.264], [10.442, 5.666, 10.012], [6.916, 9.857, 11.66], [14.726, 3.58, 0.113], [12.941, 14.709, 3.691], [9.112, 7.507, 9.43], [6.421, 4.46, 2.704], [0.878, 4.693, 7.037], [12.312, 8.618, 11.253], [6.661, 11.073, 3.946]], "Te": [[10.049, 5.345, 3.36], [12.7, 12.175, 3.325], [14.462, 9.777, 10.483], [3.354, 8.579, 12.913], [11.441, 10.008, 13.205], [11.867, 8.102, 2.22], [1.252, 13.029, 10.811], [12.581, 0.248, 6.17], [7.663, 9.867, 14.13], [1.333, 13.359, 8.05], [9.162, 10.577, 3.94], [10.576, 9.527, 9.62], [14.803, 12.131, 14.067], [6.07, 10.378, 6.32], [6.018, 5.985, 4.681], [2.009, 11.959, 1.984], [1.935, 4.94, 0.725], [10.984, 13.291, 9.277], [7.548, 14.776, 11.377], [7.187, 3.973, 9.313], [2.056, 8.066, 3.647], [13.415, 12.457, 11.67], [4.104, 10.657, 9.175], [9.076, 2.521, 14.451], [14.603, 7.726, 14.195], [14.029, 3.306, 3.986], [10.053, 12.081, 6.918], [4.915, 3.199, 12.994], [7.059, 7.451, 10.947], [1.061, 12.728, 4.581], [4.118, 1.223, 9.725], [6.651, 5.616, 0.528], [11.852, 14.553, 0.395], [14.328, 6.225, 5.535], [6.128, 13.132, 7.012], [5.877, 2.004, 5.979], [8.991, 7.082, 1.439], [2.541, 7.873, 7.731], [9.831, 12.683, 0.296], [5.859, 13.325, 0.815], [4.796, 2.49, 2.45], [4.29, 12.509, 12.743], [3.317, 4.174, 6.616], [2.322, 0.788, 14.8], [8.57, 7.278, 6.992], [8.877, 1.273, 7.405], [14.156, 10.111, 6.251], [2.596, 5.222, 10.547], [5.734, 13.388, 3.628], [12.42, 2.532, 12.389], [0.077, 1.969, 9.473]]}}, "run_times": ["melt and quench on a learned NEP in LAMMPS, and an anneal on PET-MAD-S 1.6, 6 runs (100 atoms): 979 to 1,030 s each on 4 vCPUs (AMD EPYC).", "r²SCAN+rVV10 relaxation in VASP, 6 runs (100 atoms): 479 to 1,575 s each on 16 vCPUs (AMD EPYC, Intel Xeon).", "r²SCAN response to a field in VASP, 3 runs (100 atoms): 1,341 to 1,469 s each on 16 vCPUs (Intel Xeon).", "r²SCAN+rVV10 force constants in VASP, 3 runs (100 atoms): 758 to 871 s each on 16 vCPUs (AMD EPYC).", "r²SCAN+rVV10 elastic constants in VASP, 6 runs (100 atoms): 931 to 1,428 s each on 16 vCPUs (AMD EPYC).", "HSE06 levels in VASP, 4 runs (100 atoms): 158 to 213 s each on 16 vCPUs (AMD EPYC, Intel Xeon).", "r²SCAN optical spectrum in VASP, 4 runs (100 atoms): 677 to 1,298 s each on 16 vCPUs (AMD EPYC).", "r²SCAN response to a field in VASP, with no result: 10,330 s on 16 vCPUs (AMD EPYC)."]}